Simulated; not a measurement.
{"formula": "MgTi6Pd12", "space_group": "R-3", "property": "electric field gradients and quadrupole couplings", "method": {"name": "r²SCAN", "program": "our DFT code", "known_error": "In our tests on 74 crystals, none a known magnet or with a U, 83 quadrupole couplings lay typically 10% from the measured ones, but small ones can be far off, and in four salts with nearly degenerate d orbitals Fe's Mössbauer splittings were mostly 1.6 to 3 times too large."}, "notes": ["The gradients are for atoms at rest. Vzz is the tensor's principal value of largest size. A coupling is the size of eQVzz/h, for the isotope's tabulated quadrupole moment Q (Stone, IAEA, INDC(NDS)-0833, 2021). A site's number counts its element's sites in the structure's order.", "The gradients are those of the magnetic state, whose order, uneven filling of the orbitals or slight distortion can give a site a gradient or an asymmetry that the structure's symmetry forbids. Where it makes a site's atoms differ, the largest is given. An NQR line leaves out the hyperfine field of that order, which would split it."], "caution": "Some of these results are doubtful; see the notes after them.", "values": {"sites": {"Mg": {"Vzz_1e21_V_per_m2": 0.4, "asymmetry": 0.0, "isotope": "25Mg", "quadrupole_coupling_size_MHz": 1.94, "highest_NQR_line_MHz": 0.583}, "Ti": {"Vzz_1e21_V_per_m2": -0.44, "asymmetry": 0.86, "Vzz_axis": "at 76° to its shortest bond (to Pd)", "isotope": "49Ti", "quadrupole_coupling_size_MHz": 2.61, "highest_NQR_line_MHz": 0.515}, "Pd1": {"Vzz_1e21_V_per_m2": -8.43, "asymmetry": 0.48, "isotope": "105Pd", "quadrupole_coupling_size_MHz": 134, "highest_NQR_line_MHz": 38.7}, "Pd2": {"Vzz_1e21_V_per_m2": 5.38, "asymmetry": 0.4, "isotope": "105Pd", "quadrupole_coupling_size_MHz": 85.9, "highest_NQR_line_MHz": 25.0}}}, "structure": {"cell": {"a": 12.175, "c": 6.783}, "sites": [["Mg", "3a", 0, 0, 0], ["Ti", "18f", 0.0213, 0.2634, 0.3453], ["Pd", "18f", 0.0077, 0.1389, 0.6647], ["Pd", "18f", 0.0647, 0.5591, 0.6719]], "relaxed_in": "r²SCAN", "starting_structure": "a calculated one from the Alexandria database"}, "ground_state": {"method": "r²SCAN", "program": "our DFT code", "energy_above_hull_meV_per_atom": 83, "magnetic_order": "antiferromagnetic", "kind_of_order_is_decided_in_this_method": false}, "notes_on_the_results": {"notes": ["The gradient at Pd1 and Pd2 is what is left of large parts that cancel. In our repeats of gradients over 0.3 × 10²¹ V/m² that passed our other checks, our DFT code's and VASP's sizes differed by over a quarter at 3 of 36 sites of Pd and 12 of 55 of Pt.", "At Mg, Pd1 and Pd2, a coarser mesh of k-points may change the gradient by up to a quarter, or by 0.04 × 10²¹ V/m² where it is small.", "Where the asymmetry is near 1, Vzz's sign and axis say little.", "The remaining notes are on the crystal's structure and ground state.", "The magnetic order is undecided, since the lowest states are too close to rank with confidence. DFT often gives a metal weak moments that the real one lacks, so this one's may not be real."]}, "run_times": {"this_property": ["Our DFT code, r²SCAN single point with electric field gradients, 2 runs (19 atoms, spin-polarised): 4.6 min (320 k-points) and 9.5 min (756 k-points) on 16 vCPUs (Intel Xeon)."]}}